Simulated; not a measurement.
{"formula": "Ca3Si2As4", "space_group": "P2_1/c", "property": "refractive index and optical absorption", "method": {"name": "r²SCAN by independent particles, moved to HSE06's gap, without excitons, local fields, phonons or spin–orbit coupling", "program": "dft", "known_error": "In our tests on 54 crystals with direct gaps over 1.2 eV, it missed the refractive index measured below the gap by 3% on average, while Abbe numbers were about a quarter too high, and absorption near the edge was often only half the measured."}, "notes": ["The onsets share the error of HSE06's gap. In our tests on 150 semiconductors to which it gave 1 to 4 eV, HSE06 missed the measured gap by 0.3 eV on average, and was up to about 1 eV too narrow in ionic ones.", "The remaining notes are on the crystal's structure and ground state.", "The gap in r²SCAN is typically 20 to 30% too narrow, by our tests."], "caution": "Some of these results are doubtful; see the notes after them.", "values": {"refractive_index_at_long_wavelengths": 3.03, "electronic_permittivity": 9.2, "refractive_index_at_589_nm": 3.66, "refractive_index_at_589_nm_by_polarisation": {"along b": 3.52, "at 3° from a": 3.6, "nearly perpendicular to the ab plane": 3.86}, "birefringence_at_long_wavelengths": 0.178, "birefringence_at_589_nm": 0.34, "abbe_number": null, "onset_of_direct_absorption_at_1_per_μm_eV": 2.03, "onset_above_band_gap_eV": 0.6, "onset_of_direct_absorption_at_10_per_μm_eV": 2.37, "direct_absorption_at_589_nm_per_μm": 2.0, "efficiency_of_an_ideal_solar_cell_0.5_μm_thick_by_direct_absorption_percent": 15.3}, "structure": {"cell": {"a": 7.285, "b": 17.685, "c": 7.149, "beta": 111.63}, "sites": [["Ca", "4e", 0.2192, 0.1838, 0.0128], ["Ca", "4e", 0.2549, 0.0602, 0.5114], ["Ca", "4e", 0.2612, 0.5595, 0.5027], ["Si", "4e", 0.2121, 0.6296, 0.0298], ["Si", "4e", 0.3153, 0.7402, 0.9203], ["As", "4e", 0.0082, 0.5616, 0.7522], ["As", "4e", 0.0385, 0.687, 0.2227], ["As", "4e", 0.4967, 0.1972, 0.7716], ["As", "4e", 0.4977, 0.5678, 0.2417]], "relaxed_in": "r²SCAN", "starting_structure": "a measured one from the Crystallography Open Database"}, "ground_state": {"method": "r²SCAN", "program": "dft", "energy_above_hull_meV_per_atom": 0, "magnetic_order": "none"}, "notes_on_the_results": {"notes": ["Every transition is moved up by 0.30 eV, which makes the least direct gap 1.43 eV, as in HSE06. That is also its band gap.", "The transition across r²SCAN's least direct gap, at Γ, is forbidden or nearly so: its Kane energy 2|p|²/m is under 0.01 eV. The first transition at that point whose mean Kane energy is 1 eV or more lies 0.90 eV higher.", "Direct absorption that is under 1 per μm, but can still matter in a thick piece, begins at the least direct gap of 1.43 eV.", "The polarisations' onsets lie close together: their spread, from where one reaches 1 per μm to where all do, is 0.06 eV.", "Up to 8 eV, the mean ε₂, smoothed, has a peak of 14 at 4.8 eV.", "Light of 589 nm lies above the direct gap, so the index there is the real part of a complex one, which we haven't tested and which can change fast with the wavelength. The mean index rises by 0.3664 from 656 to 486 nm, for an Abbe number of 7.3, which doesn't count, since the crystal absorbs at or near those wavelengths.", "Sunlight (AM1.5G) offers 31.7 mA/cm² above the band gap of 1.43 eV, of which a film 500 nm thick on a mirror, with no reflection at its front, absorbs 15.0. With only the radiative loss of a perfect absorber with that gap, a film's efficiency would be 15.3%.", "The remaining notes are on the crystal's structure and ground state.", "Learned potentials relaxed some other structures of this formula and put them higher, and DFT didn't calculate them, so one may still be lower."]}, "run_times": {"this_property": ["HSE06 single point with band energies (36 atoms, 10 k-points, bands at 1 k-point): 4.0 min on 32 vCPUs (AMD EPYC).", "r²SCAN single point with independent-particle optics, 2 runs (36 atoms, 20 k-points): 28 s (1 k-point for the optics, 113 empty bands) and 13 min (217 empty bands) on 16 vCPUs (AMD EPYC).", "Together these used 5.8 vCPU-hours."]}}